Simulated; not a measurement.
{"formula": "WTe2", "space_group": "R3m", "property": "refractive index and optical absorption", "method": {"name": "r²SCAN+rVV10 by independent particles, moved to HSE06's gap, without excitons, local fields, phonons or spin–orbit coupling", "program": "dft", "known_error": "In our tests on 54 crystals with direct gaps over 1.2 eV, it missed the refractive index measured below the gap by 3% on average, while Abbe numbers were about a quarter too high, and absorption near the edge was often only half the measured."}, "notes": ["Local fields would lower the index and the absorption most for light polarised perpendicular to its layers. In our tests on four layered semiconductors, that index less the one within the layers was 0.2 to 0.6 too high, so a large birefringence may be half the real one, and a small one many times too small or of the wrong sign. If p, d or f levels of W and Te form a band edge, spin–orbit coupling mixes them, which can shrink the spread between polarisations.", "The onsets share the error of HSE06's gap. In our tests on 150 semiconductors to which it gave 1 to 4 eV, HSE06 missed the measured gap by 0.3 eV on average, and was up to about 1 eV too narrow in ionic ones.", "Coordinates of k are in the reciprocal axes of the conventional cell.", "The remaining notes are on the crystal's structure and ground state.", "Without spin–orbit coupling, a narrow gap in r²SCAN+rVV10 of a compound of Sb, Te, Hg or Tl can be too wide as well as too narrow.", "With spin–orbit coupling a gap in r²SCAN+rVV10 is usually too narrow, so it needn't be nearer the real one than the gap without."], "caution": "Some of these results are doubtful; see the notes after them.", "values": {"refractive_index_at_long_wavelengths": 3.75, "electronic_permittivity": 14.1, "refractive_index_at_589_nm": 4.41, "refractive_index_at_589_nm_by_polarisation": {"across c": 4.75, "along c": 3.73}, "birefringence_at_long_wavelengths": 0.773, "birefringence_at_589_nm": 1.025, "abbe_number": null, "onset_of_direct_absorption_at_1_per_μm_eV": 1.46, "onset_above_band_gap_eV": 0.08, "onset_of_direct_absorption_at_10_per_μm_eV": 1.49, "direct_absorption_at_589_nm_per_μm": 22, "efficiency_of_an_ideal_solar_cell_0.5_μm_thick_by_direct_absorption_percent": 30.2}, "structure": {"cell": {"a": 3.543, "c": 21.452}, "sites": [["W", "3a", 0, 0, 0], ["Te", "3a", 0, 0, 0.2496], ["Te", "3a", 0, 0, 0.4172]], "relaxed_in": "r²SCAN+rVV10", "starting_structure": "a calculated one from the Open Quantum Materials Database"}, "ground_state": {"method": "r²SCAN+rVV10", "program": "dft", "energy_above_hull_meV_per_atom": 35, "magnetic_order": "none"}, "notes_on_the_results": {"notes": ["Every transition is moved up by 0.29 eV, which makes the least direct gap 1.46 eV, as in HSE06. The band gap in HSE06 is 1.38 eV, and without phonons nothing is absorbed between the two.", "The transition across r²SCAN+rVV10's least direct gap, at a point near k = (0.33, 0.33, 0.5), is allowed: its Kane energy 2|p|²/m is 2.27 eV, as a mean over polarisations (3.4 across c and 0.00 along c).", "Some polarisation reaches 1 per μm at 1.46 eV, and at 2.11 eV all of them do, a spread of 0.65 eV. By axis, it is first reached at 1.46 eV across c and 2.11 eV along c.", "Up to 8 eV, the mean ε₂, smoothed by 0.1 eV, has peaks of 15 at 2.7 eV, 15 at 3.4 eV, 19 at 4.5 eV and 13 at 5.7 eV.", "Light of 589 nm lies above the direct gap, so the index there is the real part of a complex one, which we haven't tested and which can change fast with the wavelength. The mean index rises by 0.2520 from 656 to 486 nm, for an Abbe number of 13.5, which doesn't count, since the crystal absorbs at or near those wavelengths.", "Sunlight (AM1.5G) offers 33.8 mA/cm² above the band gap of 1.38 eV, of which a film 500 nm thick on a mirror, with no reflection at its front, absorbs 30.5 by direct transitions. With only the radiative loss of a perfect absorber with that gap, a film's efficiency would be 30.2%.", "Spin–orbit coupling, which is left out, narrows the least direct gap by 0.40 eV, and may move the onsets by as much. A solar cell's efficiency could be far from this one.", "The remaining notes are on the crystal's structure and ground state.", "The crystal lies 35 meV per atom above another structure of this formula, one from the Materials Project in space group Pmn2_1."]}, "run_times": {"this_property": ["HSE06 single point with band energies (3 atoms, 256 k-points, bands at 4 k-points): 19 s on 16 vCPUs (AMD EPYC).", "r²SCAN+rVV10 single point with independent-particle optics (3 atoms, 256 k-points, 43 bands, k·p interpolation between the k-points): 16 s on 4 vCPUs (AMD EPYC).", "r²SCAN+rVV10 single point with independent-particle optics (3 atoms, 256 k-points, 1 k-point for the optics, 11 empty bands): 11 s on 4 vCPUs (AMD EPYC).", "Together these used 6.9 vCPU-minutes."]}}